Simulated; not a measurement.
{"formula": "Ce15B8N25", "space_group": "R-3c", "property": "relaxed structure and ground state", "method": {"name": "HSEsol", "program": "The DFT code and perhaps", "in_general": "The crystal is relaxed with density functional theory in a plane-wave PAW code, using HSEsol, a hybrid of PBEsol with a quarter of exact exchange at short range, with spin. DFT starts from a learned potential's guess (PET-MAD or PET-OMat) where that lies near the starting structure, and from the starting structure too where the guess goes far. A few collinear magnetic orders are tried wherever a moment survives, and the relaxation keeps the starting symmetry unless such an order lowers it. All this is at 0 K, for perfectly ordered crystals, without zero-point energy, spin–orbit coupling, a Hubbard U or long-range dispersion forces. Here r²SCAN relaxes each crystal first and searches its magnetic orders. HSEsol then relaxes it again on a coarser k-mesh, and its energy is corrected to the usual mesh by the change that r²SCAN shows between the two. In HSE06, where we tested it, that leaves an error of about 2 meV per atom in an insulator, and up to 20 in a metal. Where both functionals give a crystal no moments and a gap of over 0.15 eV, and r²SCAN shows that the coarser mesh displaces its structure, that is corrected in the same way.", "caveats": ["Elemental Ce has several states of the f electrons in HSEsol, and we haven't checked that the lowest is found. So a formation energy is less sure than usual.", "HSEsol keeps HSE06's screening length, which HSE06's authors chose partly by its agreement with 13 solids' measured band gaps, and this crystal may have been among them."]}, "notes": ["Ce's 4f electrons are in the valence. Functionals often place such levels poorly, and we haven't tested HSEsol on them.", "Elemental Ce has several states of the f electrons in HSEsol, and we haven't checked that the lowest is found. So a formation energy is less sure than usual."], "caution": "Some of these results are doubtful; see the notes after them.", "values": {"volume_Å3_per_atom": 12.43, "density_g_per_cm3": 7.06, "formation_energy_eV_per_atom": -1.541, "band_gap_eV": 0.42, "least_direct_gap_eV": 0.42, "magnetic_order": "ferromagnetic", "net_spin_moment_μB_per_formula_unit": 9.0, "largest_atomic_spin_moment_μB": 0.92}, "structure": {"cell": {"a": 14.095, "c": 20.811}, "sites": [["Ce", "18e", 0.1489, 0, 0.25], ["Ce", "36f", -0.0001, 0.2591, 0.8374], ["Ce", "36f", 0.0154, 0.1594, 0.0698], ["B", "12c", 0, 0, 0.1644], ["B", "36f", 0.0244, 0.4604, 0.6251], ["N", "6b", 0, 0, 0], ["N", "36f", -0.0041, 0.2113, 0.9491], ["N", "36f", 0.0114, 0.4831, 0.4208], ["N", "36f", 0.0138, 0.1085, 0.8331], ["N", "36f", 0.0468, 0.446, 0.823]], "relaxed_in": "HSEsol", "starting_structure": "a measured one from the Crystallography Open Database", "before_relaxation": {"space_group": "R-3c", "cell": {"a": 14.5, "c": 21.155}, "sites": [["Ce", "18e", 0.1494, 0, 0.25], ["Ce", "36f", 0.0018, 0.2597, 0.8373], ["Ce", "36f", 0.0161, 0.158, 0.0719], ["B", "12c", 0, 0, 0.165], ["B", "36f", 0.029, 0.469, 0.626], ["N", "6b", 0, 0, 0], ["N", "36f", 0.003, 0.207, 0.957], ["N", "36f", 0.0077, 0.4833, 0.4203], ["N", "36f", 0.0147, 0.1063, 0.8333], ["N", "36f", 0.044, 0.453, 0.821]]}}, "measured": ["The calculation began from the structure of COD 1511691 (Gaude et al., Journal of Solid State Chemistry, 1985, doi:10.1016/0022-4596(85)90311-1)."], "notes_on_the_results": {"notes": ["Relaxed Ce₁₅B₈N₂₅: space group R-3c, 96 atoms in the primitive cell, 12.43 Å³ per atom, 7.06 g/cm³", "Neighbours: Ce1 has 8 N at 2.42 to 2.66 Å, 4 B (2 at 2.71 and 2 at 2.75 Å) and 10 Ce at 3.63 to 3.76 Å. Ce2 has 8 N at 2.23 to 2.94 Å, 5 B (3 at 2.79 to 2.98 and 2 at 3.65 to 3.90 Å) and 9 Ce at 3.56 to 3.89 Å [1 more N at 3.96 Å]. Ce3 has 9 N at 2.38 to 2.97 Å, 5 B (3 at 2.87 to 2.96 and 2 at 3.77 to 3.89 Å) and 9 Ce at 3.56 to 3.89 Å. B1 has 3 N at 1.44 Å. B2 has 3 N (1 at 1.43, 1 at 1.46 and 1 at 1.48 Å) and 4 Ce at 2.71 to 2.87 Å. N1 has 6 Ce at 2.59 Å. N2, N3 and N4 have 1 B at 1.44 to 1.48 Å and 5 Ce at 2.23 to 2.92 Å. N5 has 1 B at 1.43 Å and 5 Ce (3 at 2.38 to 2.57 and 2 at 2.94 to 2.97 Å).", "Formation energy: −1.541 eV per atom, from fcc Ce (space group Fm-3m, ferromagnetic in the lowest state that our search found in HSEsol), α-rhombohedral B (space group R-3m) and N₂ molecules.", "Magnetism: ferromagnetic, with a net moment of 9.00 μB per formula unit (μ₀M = 0.176 T). The pairs that N bridges at over 140° are Ce–N–Ce at 5.11 to 5.41 Å (155 to 180°). The moments within atomic spheres, whose radii are about 0.4 of each atom's shortest bond and so grow with it, are Ce1 0.78, Ce2 0.05, Ce3 0.92, N1 −0.04 μB. This order is the lowest that a search in r²SCAN found from 80 collinear starts. r²SCAN ranked the orders without a gap, which changes the couplings, so an order that wasn't tried in HSEsol may lie lower. HSEsol didn't give both parallel and opposed spins in states that can be compared, so no energy between orders is given.", "HSEsol began from r²SCAN's result, and ran on a coarser k-mesh. r²SCAN makes this crystal a metal, unlike HSEsol, so it can't correct the energy for that mesh, which may leave it off by a few meV per atom.", "r²SCAN had relaxed the crystal to 12.73 Å³ per atom.", "The first relaxation, in r²SCAN, ended with no gap, so HSEsol was also started from the starting structure. That gave no result.", "Band gap (HSEsol): 0.42 eV, direct, at Γ. Both edges belong to the majority spin. On this structure r²SCAN has no gap."]}, "run_times": {"this_calculation": ["The learned potential PET-MAD, first guess at the structure, which DFT may not use (96 atoms): 20 s on 4 vCPUs (AMD EPYC).", "r²SCAN single point, 30 runs (96 atoms): from 2.2 min (32 k-points, light settings) to 69 min (72 k-points, spin-polarised) on 16 vCPUs, summing to 7.5 h.", "r²SCAN single point, 144 runs (96 atoms, spin-polarised): from 3.6 min to 4.1 h (both of those: 32 k-points, light settings) on 32 vCPUs, summing to 228 h.", "r²SCAN relaxation, 2 runs (96 atoms, 50 k-points): 12 min (8 steps) and 2.8 h (spin-polarised, 9 steps) on 16 vCPUs.", "r²SCAN relaxation (96 atoms, 50 k-points, spin-polarised, 12 steps): 8.9 h on 32 vCPUs (AMD EPYC).", "r²SCAN single point, with its SCF unconverged, 140 runs (96 atoms, spin-polarised): from 5.2 min (4 k-points) to 2.4 h (32 k-points, light settings) on 16 vCPUs, summing to 91 h.", "r²SCAN single point, with its SCF unconverged, 6 runs (96 atoms, spin-polarised): from 54 min (80 k-points) to 4.1 h (108 k-points) on 32 vCPUs, summing to 16 h.", "r²SCAN relaxation, with its SCF unconverged, 3 runs (96 atoms, 50 k-points, spin-polarised): 31 min to 1.9 h each on 16 vCPUs (AMD EPYC), summing to 4.0 h.", "r²SCAN relaxation, out of memory (96 atoms, 50 k-points, spin-polarised): 6 s on 32 vCPUs (Intel Xeon).", "r²SCAN single point, out of memory, 3 runs (96 atoms, spin-polarised): from 4 s (80 k-points) to 5 s (108 k-points) on 32 vCPUs, summing to 14 s.", "r²SCAN+U single point, 10 runs (96 atoms): from 5.1 min (32 k-points, light settings) to 66 min (32 k-points, spin-polarised, light settings) on 16 vCPUs, summing to 3.1 h.", "r²SCAN+U single point, 86 runs (96 atoms, spin-polarised): from 8.3 min to 4.4 h (both of those: 32 k-points, light settings) on 32 vCPUs, summing to 181 h.", "r²SCAN+U search for the lowest filling of the orbitals (96 atoms, 4 k-points, spin-polarised, light settings): 24 min on 32 vCPUs (AMD EPYC).", "r²SCAN+U search for the lowest filling of the orbitals (96 atoms, 4 k-points, spin-polarised, light settings): 30 min on 16 vCPUs (Intel Xeon).", "r²SCAN+U single point, with its SCF unconverged, 32 runs (96 atoms, spin-polarised): from 16 min (3×3×3 k-mesh) to 2.1 h (32 k-points, light settings) on 16 vCPUs, summing to 36 h.", "r²SCAN+U single point, with its SCF unconverged, 60 runs (96 atoms, spin-polarised): from 28 min (32 k-points, light settings) to 1.9 h (80 k-points) on 32 vCPUs, summing to 55 h.", "r²SCAN+U single point, out of memory, 7 runs (96 atoms, spin-polarised): from 2 s (80 k-points) to 25 s (108 k-points) on 32 vCPUs, summing to 51 s.", "HSEsol single point, 4 runs (96 atoms, 4 k-points, spin-polarised): 42 min to 2.8 h each on 32 vCPUs, summing to 7.8 h.", "PBEsol+U single point, 5 runs (96 atoms, 4 k-points, spin-polarised): 1.8 min to 2.1 h each on 16 vCPUs, summing to 3.6 h.", "PBEsol+U single point (96 atoms, 4 k-points, spin-polarised): 58 min on 32 vCPUs (AMD EPYC).", "PBEsol+U search for the lowest filling of the orbitals, with its SCF unconverged, 4 runs (96 atoms, 4 k-points, spin-polarised, light settings): 8.3 to 11 min each on 4 vCPUs (Intel Xeon), summing to 41 min.", "HSEsol single point, unfinished, 2 runs (96 atoms, 4 k-points, spin-polarised): 10 h each on 32 vCPUs.", "PBEsol+U single point, with its SCF unconverged, 8 runs (96 atoms, 4 k-points, spin-polarised): 4.2 to 81 min each on 16 vCPUs, summing to 7.4 h.", "HSEsol single point, with its SCF unconverged, 4 runs (96 atoms, 4 k-points, spin-polarised): 20 to 50 min each on 32 vCPUs (AMD EPYC), summing to 2.1 h.", "HSEsol relaxation, 2 runs (96 atoms, 4 k-points, spin-polarised, 12 steps): 6.3 to 9.4 h each on 32 vCPUs.", "PBEsol+U search for the lowest filling of the orbitals (96 atoms, 4 k-points, spin-polarised, light settings): 66 min on 16 vCPUs (AMD EPYC).", "HSEsol relaxation, unfinished, 2 runs (96 atoms, 4 k-points, spin-polarised): 10 h each on 32 vCPUs (Intel Xeon).", "r²SCAN single point with band energies, with its SCF unconverged, 4 runs (96 atoms, 108 k-points, spin-polarised): from 16 min (bands at 11 k-points) to 32 min (bands at 33 k-points) on 16 vCPUs (AMD EPYC), summing to 95 min.", "r²SCAN single point with band energies, 2 runs (96 atoms, 108 k-points, spin-polarised): 50 min (bands at 33 k-points) and 55 min (bands at 11 k-points) on 32 vCPUs (AMD EPYC).", "HSEsol single point with band energies, 3 runs (96 atoms, 4 k-points, spin-polarised): from 43 min (bands at 1 k-point) to 2.7 h (bands at 3 k-points) on 32 vCPUs (Intel Xeon), summing to 5.5 h.", "Together these used 20573 vCPU-hours."]}}